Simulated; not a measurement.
{"formula": "Bi5O7F", "space_group": "P-1", "property": "effective masses", "method": {"name": "r²SCAN+rVV10 without spin–orbit coupling or phonons, as the bare bands' conductivity masses, averaged over each edge's carriers at 300 K", "program": "The DFT code and BoltzTraP2 26.3.1", "known_error": "Without spin–orbit coupling, masses in compounds of Tl, Pb, Bi, Po or At can be far off, and in our tests on two lead chalcogenides were about four times the measured ones or more."}, "notes": ["A carrier's mass is the harmonic mean over directions.", "The distance to the next band is the least at one k-point, among the states within 0.1 eV of the edge.", "Spin–orbit coupling on its heavy atoms can change the masses markedly.", "Coordinates of k are in the reciprocal axes of the conventional cell.", "The remaining notes are on the crystal's structure and ground state.", "Without spin–orbit coupling, a wide gap in r²SCAN+rVV10 of an oxide of Bi is typically within about 10% of the measured edge of absorption.", "With spin–orbit coupling a gap in r²SCAN+rVV10 is usually too narrow, so it needn't be nearer the real one than the gap without."], "caution": "The crystal's structure or ground state is in some doubt; see the notes after the results.", "structure": {"cell": {"a": 4.218, "b": 8.771, "c": 12.374, "alpha": 75.15, "beta": 87.28, "gamma": 86.99}, "sites": [["Bi", "2i", 0.2188, 0.0691, 0.3578], ["Bi", "2i", 0.2693, 0.6649, 0.5273], ["Bi", "2i", 0.2037, 0.2508, 0.7189], ["Bi", "2i", 0.243, 0.4358, 0.1441], ["Bi", "2i", 0.2326, 0.8646, 0.9212], ["O", "2i", 0.1817, 0.3316, 0.3161], ["O", "2i", 0.1889, 0.0014, 0.748], ["O", "2i", 0.2446, 0.8932, 0.5504], ["O", "2i", 0.2097, 0.2872, 0.5406], ["O", "2i", 0.2289, 0.6165, 0.9056], ["O", "2i", 0.3028, 0.7564, 0.3419], ["O", "2i", 0.2934, 0.1953, 0.1335], ["F", "2i", 0.5387, 0.8685, 0.0971]], "relaxed_in": "r²SCAN+rVV10", "starting_structure": "a calculated one from the Alexandria database"}, "values": {"electron_mass_mₑ": 1.1, "electron_masses_by_direction_mₑ": {"at 29° from [11−1]": 0.86, "at 35° from [1−11]": 0.97, "at 4° from [1−1−1]": 1.6}, "electron_mass_within_layers_mₑ": 1.1, "electron_density_of_states_mass_mₑ": 1.6, "effective_density_of_conduction_states_at_300_K_per_cm3": 5e+19, "conduction_bottom_at": "near k = (0.02, 0.26, 0.56)", "distance_to_the_next_conduction_band_eV": 0.13, "hole_mass_mₑ": 2.3, "hole_masses_by_direction_mₑ": {"at 3° from a": 1.0, "at 6° from b": 4.0, "normal to the ab plane": 12}, "hole_mass_within_layers_mₑ": 1.9, "hole_density_of_states_mass_mₑ": 4.2, "effective_density_of_valence_states_at_300_K_per_cm3": 2.1e+20, "valence_top_at": "near k = (−0.36, 0.43, 0.38)", "distance_to_the_next_valence_band_eV": 0.02}, "ground_state": {"method": "r²SCAN+rVV10", "program": "dft", "energy_above_hull_meV_per_atom": 47, "magnetic_order": "none"}, "notes_on_the_results": {"notes": ["The remaining notes are on the crystal's structure and ground state.", "The crystal's relaxation moved far from the starting structure."]}, "run_times": {"this_property": ["r²SCAN+rVV10 single point with band energies, 6 runs (26 atoms, 24 k-points): from 8 s (bands at 2 k-points) to 69 s (bands at 320 k-points) on 16 vCPUs (AMD EPYC), summing to 4.4 min.", "BoltzTraP2, band interpolation and Boltzmann transport (26 atoms, 9 bands, 575 irreducible k-points): 6 s on 4 vCPUs (AMD EPYC).", "Together these used 71 vCPU-minutes."]}}